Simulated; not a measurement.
{"series": "A metal's adatom takes a ligand from the terrace and desorbs (the metal and its face: Ru on Ru(10-10); the element that it takes: F; its other ligands, which are O atoms: 1; the atoms of that element on the cell's terrace: 1)", "what_changes": "the atoms of that element that it already has", "about": "These values are gathered from the members' own records, and the series may have further members that aren't given here. A pair of members is compared in the methods that have both. The methods disagree on it if two put it in opposite orders, each by more than any stated margin, and it's otherwise too close to tell if one is within that margin. Signs are counted likewise. A percentage is null where the mean size is within the margin. Agreement between methods doesn't show that they're right.", "quantities": [{"quantity": "the barrier to the ligand's uptake, from the lowest earlier minimum, in eV", "methods_and_checks": ["Plane-wave PAW DFT on slabs in the DFT code, with no zero-point terms. A learned potential proposed the structures, r²SCAN+rVV10 converged them, and any other method is a single point on those. This sort of step hasn't been checked against measurements. In a related check of 14 measured bonds of H, O, Cl and I atoms to metals, r²SCAN+rVV10 overbound by a mean 12% (28% in the four with a halogen), where RPBE erred by 5%. The methods' agreement is therefore also counted without them. Each member's path starts from just one arrangement. So a difference of several tenths of an eV, or as much as a barrier itself, may only reflect the side from which the ligand comes, or a missed path."], "members": [{"member": "0", "note": "Its own record lists a doubt. Its path ends 0.73 eV above the lowest adsorbed product found.", "r²SCAN+rVV10": 0.34, "rev-vdW-DF2": 0.42, "RPBE": 0.4}, {"member": "1", "note": "Its own record lists a doubt.", "r²SCAN+rVV10": 0.66, "rev-vdW-DF2": 0.64, "RPBE": 0.59}], "agreement": {"margin": 0.03, "rev-vdW-DF2 against r²SCAN+rVV10": {"on_each_member's_sign": {"agree": 2, "disagree": 0}, "on_each_pair's_order": {"agree": 1, "disagree": 0}, "mean_difference": 0.03, "mean_absolute_difference_as_percent_of_the_mean_size": 10.0, "mean_absolute_difference_in_changes_between_members_as_percent_of_their_mean_size": 31.2}, "RPBE against r²SCAN+rVV10": {"on_each_member's_sign": {"agree": 2, "disagree": 0}, "on_each_pair's_order": {"agree": 1, "disagree": 0}, "mean_difference": -0.005, "mean_absolute_difference_as_percent_of_the_mean_size": 13.0, "mean_absolute_difference_in_changes_between_members_as_percent_of_their_mean_size": 40.6}}}, {"quantity": "the reaction energy of the ligand's uptake, to the lowest adsorbed product found, in eV", "methods_and_checks": ["Plane-wave PAW DFT on slabs in the DFT code, with no zero-point terms. A learned potential proposed the structures, r²SCAN+rVV10 converged them, and any other method is a single point on those. This sort of step hasn't been checked against measurements. In a related check of 14 measured bonds of H, O, Cl and I atoms to metals, r²SCAN+rVV10 overbound by a mean 12% (28% in the four with a halogen), where RPBE erred by 5%. The methods' agreement is therefore also counted without them."], "members": [{"member": "0", "note": "Its own record lists a doubt.", "r²SCAN+rVV10": -0.39, "rev-vdW-DF2": -0.36, "RPBE": -0.32}, {"member": "1", "note": "Its own record lists a doubt.", "r²SCAN+rVV10": 0.5, "rev-vdW-DF2": 0.45, "RPBE": 0.37}], "agreement": {"margin": 0.03, "rev-vdW-DF2 against r²SCAN+rVV10": {"on_each_member's_sign": {"agree": 2, "disagree": 0}, "on_each_pair's_order": {"agree": 1, "disagree": 0}, "mean_difference": -0.01, "mean_absolute_difference_as_percent_of_the_mean_size": 9.0, "mean_absolute_difference_in_changes_between_members_as_percent_of_their_mean_size": 9.0}, "RPBE against r²SCAN+rVV10": {"on_each_member's_sign": {"agree": 2, "disagree": 0}, "on_each_pair's_order": {"agree": 1, "disagree": 0}, "mean_difference": -0.03, "mean_absolute_difference_as_percent_of_the_mean_size": 22.5, "mean_absolute_difference_in_changes_between_members_as_percent_of_their_mean_size": 22.5}}}, {"quantity": "the desorption energy of the lowest adsorbed product found, in eV", "methods_and_checks": ["Plane-wave PAW DFT on slabs in the DFT code, with no zero-point terms. A learned potential proposed the structures, r²SCAN+rVV10 converged them, and any other method is a single point on those. This sort of step hasn't been checked against measurements. In a related check of 14 measured bonds of H, O, Cl and I atoms to metals, r²SCAN+rVV10 overbound by a mean 12% (28% in the four with a halogen), where RPBE erred by 5%. The methods' agreement is therefore also counted without them."], "members": [{"member": "0", "note": "Its own record lists a doubt.", "r²SCAN+rVV10": 6.35, "rev-vdW-DF2": 6.36, "RPBE": 5.01}, {"member": "1", "note": "Its own record lists a doubt.", "r²SCAN+rVV10": 5.59, "rev-vdW-DF2": 5.5, "RPBE": 4.12}], "agreement": {"margin": 0.03, "all methods but RPBE": {"on_each_member's_sign": {"agree": 2, "disagree": 0}, "on_each_pair's_order": {"agree": 1, "disagree": 0}}, "all methods": {"on_each_member's_sign": {"agree": 2, "disagree": 0}, "on_each_pair's_order": {"agree": 1, "disagree": 0}}, "rev-vdW-DF2 against r²SCAN+rVV10": {"on_each_member's_sign": {"agree": 2, "disagree": 0}, "on_each_pair's_order": {"agree": 1, "disagree": 0}, "mean_difference": -0.04, "mean_absolute_difference_as_percent_of_the_mean_size": 0.8, "mean_absolute_difference_in_changes_between_members_as_percent_of_their_mean_size": 13.2}, "RPBE against r²SCAN+rVV10": {"on_each_member's_sign": {"agree": 2, "disagree": 0}, "on_each_pair's_order": {"agree": 1, "disagree": 0}, "mean_difference": -1.4, "mean_absolute_difference_as_percent_of_the_mean_size": 23.5, "mean_absolute_difference_in_changes_between_members_as_percent_of_their_mean_size": 17.1}}}, {"quantity": "the reaction energy, to the product in the gas, in eV", "methods_and_checks": ["Plane-wave PAW DFT on slabs in the DFT code, with no zero-point terms. A learned potential proposed the structures, r²SCAN+rVV10 converged them, and any other method is a single point on those. This sort of step hasn't been checked against measurements. In a related check of 14 measured bonds of H, O, Cl and I atoms to metals, r²SCAN+rVV10 overbound by a mean 12% (28% in the four with a halogen), where RPBE erred by 5%. The methods' agreement is therefore also counted without them."], "members": [{"member": "0", "note": "Its own record lists a doubt.", "r²SCAN+rVV10": 5.96, "rev-vdW-DF2": 6.0, "RPBE": 4.69}, {"member": "1", "note": "Its own record lists a doubt.", "r²SCAN+rVV10": 6.09, "rev-vdW-DF2": 5.94, "RPBE": 4.48}], "agreement": {"margin": 0.03, "all methods but RPBE": {"on_each_member's_sign": {"agree": 2, "disagree": 0}, "on_each_pair's_order": {"agree": 0, "disagree": 1}}, "all methods": {"on_each_member's_sign": {"agree": 2, "disagree": 0}, "on_each_pair's_order": {"agree": 0, "disagree": 1}}, "rev-vdW-DF2 against r²SCAN+rVV10": {"on_each_member's_sign": {"agree": 2, "disagree": 0}, "on_each_pair's_order": {"agree": 0, "disagree": 1}, "mean_difference": -0.055, "mean_absolute_difference_as_percent_of_the_mean_size": 1.6, "mean_absolute_difference_in_changes_between_members_as_percent_of_their_mean_size": 146.2}, "RPBE against r²SCAN+rVV10": {"on_each_member's_sign": {"agree": 2, "disagree": 0}, "on_each_pair's_order": {"agree": 0, "disagree": 1}, "mean_difference": -1.44, "mean_absolute_difference_as_percent_of_the_mean_size": 23.9, "mean_absolute_difference_in_changes_between_members_as_percent_of_their_mean_size": 261.5}}}]}